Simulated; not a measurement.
{"formula": "CsPdHBr6", "space_group": "P-1", "property": "relaxed structure and formation energy", "method": {"name": "r²SCAN+rVV10", "program": "dft"}, "notes": ["The hull is built from a list of measured and predicted phases of these elements, in the same method. Most of those were relaxed by a learned potential and then loosely by DFT, which in a few left the potential's cell as it was.", "In our tests the cohesive energies of 22 transition metals missed by 0.4 eV per atom on average, and a compound carries its elements' errors in proportion.", "A label such as Br1 counts that element's sites, in the structure's order.", "Our list of phases has no other structure of this formula, so none was compared."], "caution": "Some of these results are doubtful; see the notes after them.", "structure": {"cell": {"a": 6.365, "b": 6.706, "c": 7.848, "alpha": 102.62, "beta": 106.36, "gamma": 112.61}, "sites": [["Cs", "1a", 0, 0, 0], ["Pd", "1g", 0, 0.5, 0.5], ["H", "1h", 0.5, 0.5, 0.5], ["Br", "2i", 0.0862, 0.5784, 0.2237], ["Br", "2i", 0.3635, 0.8828, 0.7207], ["Br", "2i", 0.2688, 0.3104, 0.542]], "relaxed_in": "r²SCAN+rVV10", "before_relaxation": {"source": "a calculated one from the Alexandria database", "space_group": "P-1", "cell": {"a": 6.6, "b": 7.264, "c": 7.928, "alpha": 102.36, "beta": 113.66, "gamma": 107.07}, "sites": [["Cs", "1a", 0, 0, 0], ["Pd", "1g", 0, 0.5, 0.5], ["H", "1h", 0.5, 0.5, 0.5], ["Br", "2i", 0.0612, 0.5707, 0.2201], ["Br", "2i", 0.3205, 0.8615, 0.7367], ["Br", "2i", 0.3263, 0.3667, 0.5851]]}}, "values": {"formation_energy_eV_per_atom": -0.679, "energy_above_hull_meV_per_atom": 54, "cohesive_energy_eV_per_atom": 2.51, "band_gap_eV": 0.69, "gap_is_direct": false, "least_direct_gap_eV": 0.98, "density_g_per_cm3": 4.33, "volume_Å3_per_atom": 30.65, "magnetic_order": "none", "dimensions_of_bonding": 3, "is_polar": false, "nearest_neighbours_Å": {"H–Br": 1.71, "Pd–Br": 2.48, "Cs–Br": 3.64}, "neighbours": {"Cs": "10 Br at 3.64 to 3.83 Å", "Pd": "6 Br (2 at 2.48, 2 at 2.49 and 2 at 2.50 Å) [PdBr₆ octahedron]", "H": "2 Br at 1.71 Å (180° apart)", "Br1": "1 Pd at 2.50 Å and 2 Cs at 3.64 and 3.77 Å", "Br2": "1 Pd at 2.48 Å and 2 Cs at 3.69 and 3.78 Å", "Br3": "1 H at 1.71 Å, 1 Pd at 2.49 Å and 1 Cs at 3.83 Å"}, "lowest_mixture_of_other_formulas": [{"formula": "Cs2PdBr6", "space_group": "Fm-3m", "share_of_atoms": 0.5, "formation_energy_eV_per_atom": -1.194, "structure_is_from": "the Materials Project"}, {"formula": "HBr", "space_group": "Cmc2_1", "share_of_atoms": 0.222, "formation_energy_eV_per_atom": -0.264, "structure_is_from": "the Materials Project"}, {"formula": "PdBr3", "space_group": "C2/c", "share_of_atoms": 0.222, "formation_energy_eV_per_atom": -0.351, "structure_is_by_analogy": true}, {"formula": "Br2", "share_of_atoms": 0.056}], "energy_above_that_mixture_meV_per_atom": 54}, "notes_on_the_results": {"notes": ["DFT reaches this structure both by itself and after a learned potential has taken the relaxation's first steps. No distortion of lower symmetry was looked for, except any that an order of spins or orbitals brings, so the crystal may be unstable against one.", "With a gap as narrow as this crystal's, r²SCAN+rVV10 can put the wrong valley lowest, as it does in Ge.", "The formation energy is relative to bcc Cs, fcc Pd (ferromagnetic in r²SCAN+rVV10, unlike the real metal; the moments lower that metal by about 10 meV per Pd atom), H₂ molecules and solid Br₂.", "No moments survive from a start with parallel spins.", "The band gap is indirect, from a point near k = (0.37, −0.33, 0.44) to the zone-boundary point k = (0.5, 0, 0). The least direct gap lies at a point near k = (−0.48, 0.42, 0.03). Here k is in the reciprocal axes of the conventional cell.", "In our tests on compounds of Rh, Ir, Pd, Pt or Au with oxygen or a halogen, so narrow a gap in r²SCAN+rVV10 was typically 45 to 65% narrower than HSE06's, which may itself be too wide."], "on_the_method": {"known_error": "On compounds with a large volume per atom in our tests, it missed measured formation enthalpies by 0.06 eV per atom and volumes by 1.7% on average. Its competing phases and elements may have used any of our builds. Put on one zero, their energies agreed within 0.13 meV per atom in nine of ten, but about one magnetic run in fifty ended in another state."}}, "run_times": {"relaxation_and_ground_state": ["The learned potential PET-MAD, first guess at the structure, which DFT may not use (9 atoms): 11 s on 4 vCPUs (AMD EPYC).", "r²SCAN+rVV10 single point (9 atoms, 36 k-points, spin-polarised): 16 s on 4 vCPUs (Intel Xeon).", "r²SCAN+rVV10 single point, 3 runs (9 atoms): from 10 s to 12 s (both of those: 144 k-points) on 16 vCPUs (Intel Xeon), summing to 33 s.", "r²SCAN+rVV10 relaxation, 3 runs (9 atoms): from 4 s (48 k-points, 2 steps) to 19 s (36 k-points, 9 steps) on 16 vCPUs, summing to 42 s.", "r²SCAN+rVV10 single point with band energies, 3 runs (9 atoms, 100 k-points): from 11 s (bands at 30 k-points) to 13 s (bands at 292 k-points) on 16 vCPUs (Intel Xeon), summing to 36 s.", "Together these used 31 vCPU-minutes."]}}